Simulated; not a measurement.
{"formula": "K2Cu3As4O12", "space_group": "C2/m", "property": "relaxed structure and formation energy", "method": {"name": "r²SCAN", "program": "dft", "known_error": "On oxides and halides in our tests, it missed measured formation enthalpies by 0.07 eV per atom and volumes by 1% on average. Its competing phases and elements may have used any of our builds. Put on one zero, their energies agreed within 0.13 meV per atom in nine of ten, but about one magnetic run in fifty ended in another state."}, "notes": ["A learned potential took the relaxation's first steps, and DFT finished it. No distortion of lower symmetry was looked for, except any that an order of spins or orbitals brings, so the crystal may be unstable against one.", "The hull is built from a list of measured and predicted phases of these elements, in the same method. Most of those were relaxed by a learned potential and then loosely by DFT, which in a few left the potential's cell as it was.", "In our tests the cohesive energies of 22 transition metals missed by 0.4 eV per atom on average, and a compound carries its elements' errors in proportion.", "A label such as Cu1 counts that element's sites, in the structure's order.", "The formation energy is relative to bcc K, fcc Cu, black As (not its usual form) and O₂ molecules.", "Our list of phases has no other structure of this formula, so none was compared.", "r²SCAN binds monovalent Cu in oxides too weakly against divalent Cu and the metal, by about 0.1 eV for each Cu atom in our test against measurement. So it makes Cu₂O unstable against CuO and Cu, though the real one is stable.", "Its gap is called direct or indirect in the zone of the magnetic cell, which is twice as large as the crystal's primitive cell and folds its bands.", "r²SCAN can choose the wrong magnetic order, or give one to a crystal that really has none."], "caution": "Some of these results are doubtful; see the notes after them.", "values": {"formation_energy_eV_per_atom": -1.348, "energy_above_hull_meV_per_atom": 0, "cohesive_energy_eV_per_atom": 4.16, "band_gap_eV": 1.47, "gap_is_direct": false, "least_direct_gap_eV": 1.56, "density_g_per_cm3": 4.28, "volume_Å3_per_atom": 14.04, "magnetic_order": "antiferromagnetic", "kind_of_order_is_decided_in_this_method": true, "net_moment_μB_per_formula_unit": 0.0, "dimensions_of_bonding": 3, "is_polar": false, "nearest_neighbours_Å": {"As–O": 1.66, "Cu–O": 1.94, "K–O": 2.79}, "neighbours": {"K": "9 O at 2.79 to 3.07 Å [2 more O at 3.68 Å]", "Cu1": "6 O (4 at 1.96 and 2 at 2.55 Å)", "Cu2": "5 O (2 at 1.94, 2 at 1.98 and 1 at 2.35 Å) [CuO₅ square pyramid]", "As1": "4 O (1 at 1.66, 2 at 1.69 and 1 at 1.76 Å) [AsO₄ tetrahedron]", "As2": "3 O (2 at 1.78 and 1 at 1.83 Å) [AsO₃ trigonal pyramid]", "O1": "1 As at 1.66 Å, 1 Cu at 2.35 Å (As–O–Cu 130°) and 3 K (2 at 2.79 and 1 at 3.00 Å)", "O2": "2 As at 1.76 and 1.83 Å (123° apart) and 1 Cu at 2.55 Å", "O3": "1 As at 1.78 Å and 2 Cu at 1.96 and 1.98 Å", "O4": "1 As at 1.69 Å, 1 Cu at 1.94 Å (As–O–Cu 125°) and 3 K (1 at 2.81, 1 at 2.96 and 1 at 3.07 Å)"}, "shortest_distances_of_other_pairs_Å": {"Cu–Cu": 2.93, "K–Cu": 3.53, "K–K": 3.55}, "lowest_mixture_of_other_formulas": [{"formula": "KCuAsO4", "space_group": "P-1", "share_of_atoms": 0.667, "formation_energy_eV_per_atom": -1.428, "structure_is_from": "our own calculations"}, {"formula": "CuAs2O4", "space_group": "P4_2/mbc", "share_of_atoms": 0.333, "formation_energy_eV_per_atom": -1.13, "structure_is_from": "the Materials Project"}], "energy_above_that_mixture_meV_per_atom": -20}, "measured": ["Measured at an unlisted temperature: a = 10.359 Å, b = 5.388 Å, c = 11.234 Å and β = 110.48° (Effenberger and Pertlik, Journal of Solid State Chemistry 70, 219, 1987; COD 1539663). The relaxed volume is 0.4% larger. In the measured cell, the relaxed fractional coordinates put every atom within 0.04 Å of its measured place.", "Measured: volume 13.99 Å³/atom (diffraction)."], "structure": {"cell": {"a": 10.397, "b": 5.38, "c": 11.302, "beta": 111.16}, "sites": [["K", "4i", 0.3605, 0, 0.5758], ["Cu", "2a", 0, 0, 0], ["Cu", "4i", 0.2357, 0, 0.2411], ["As", "4i", 0.0811, 0, 0.6915], ["As", "4i", 0.3273, 0, 0.9559], ["O", "4i", 0.0896, 0, 0.358], ["O", "4i", 0.1433, 0, 0.8583], ["O", "8j", 0.1217, 0.2443, 0.1164], ["O", "8j", 0.1455, 0.2551, 0.6457]], "relaxed_in": "r²SCAN", "before_relaxation": {"source": "a measured one from the Crystallography Open Database", "space_group": "C2/m", "cell": {"a": 10.359, "b": 5.388, "c": 11.234, "beta": 110.48}, "sites": [["K", "4i", 0.3616, 0, 0.5759], ["Cu", "2a", 0, 0, 0], ["Cu", "4i", 0.2348, 0, 0.2407], ["As", "4i", 0.0809, 0, 0.6934], ["As", "4i", 0.3267, 0, 0.9561], ["O", "4i", 0.0894, 0, 0.3545], ["O", "4i", 0.1423, 0, 0.8596], ["O", "8j", 0.1221, 0.2452, 0.1156], ["O", "8j", 0.1444, 0.2536, 0.6471]]}}, "notes_on_the_results": {"notes": ["Through its 6 O, Cu1 shares edges with 2 Cu, and corners with 8 As. Through its 5 O, Cu2 shares an edge with 1 Cu, and corners with 5 As. Through its 4 O, As1 shares corners with 4 Cu and 1 As (As–O–As 123°). Through its 3 O, As2 shares corners with 5 Cu and 1 As (As–O–As 123°). That count leaves out K.", "The relaxed crystal is itself among the listed phases, one from the Materials Project, and the Materials Project or the COD lists a sample in its space group.", "Without a U, the gap in r²SCAN of a compound with moments on an open d shell can be several times too narrow."]}, "run_times": {"relaxation_and_ground_state": ["The learned potential PET-MAD, first guess at the structure, which DFT may not use (21 atoms): 11 s on 4 vCPUs (AMD EPYC).", "r²SCAN single point, 23 runs (spin-polarised): from 6 s (21 atoms, 50 k-points, light settings) to 76 s (42 atoms, 96 k-points) on 16 vCPUs (AMD EPYC), summing to 7.2 min.", "r²SCAN single point (21 atoms, 50 k-points, light settings): 15 s on 4 vCPUs (AMD EPYC).", "r²SCAN relaxation, 2 runs (spin-polarised): 19 s (21 atoms, 50 k-points, 7 steps) and 38 s (42 atoms, 16 k-points, 6 steps) on 16 vCPUs (AMD EPYC).", "r²SCAN single point with band energies, 3 runs (42 atoms, 96 k-points, spin-polarised): from 79 s (bands at 15 k-points) to 1.7 min (bands at 79 k-points) on 16 vCPUs (AMD EPYC), summing to 4.5 min.", "Together these used 3.4 vCPU-hours."]}}